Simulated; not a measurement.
{"title": "H• breaking the last Si–Si back bond of (*Si)SiI₃, on Si(111), with one H on each top Si atom", "sort": "a radical's attack on the last back bond", "process": "chemical etching, by neutral molecules or atoms in a vacuum, with no ions, light or solvent", "equation": "(*Si)SiI₃ + H(g) → *Si• + SiHI₃(g)", "notation": "A star marks an atom that is bound to the rest of the solid, a dot a dangling bond, and (g) one molecule or atom in the gas.", "surface": "Si(111), with one H on each top Si atom. In place of one H, a further Si atom with I, I and I was bound to the surface.", "molecules": ["H, hydrogen atom"], "series": [{"series": "A radical breaks one of a surface atom's bonds (the surface: Si(111), with one H on each top Si atom; the site: 1; the bond: to *Si (a back bond); the atom's end groups: I₃; the atom's bonds to the solid: 1; the atom that the radical attacks: the reacting one; the added atom: Si)", "what_changes": "the etchant", "here": "H"}, {"series": "A radical breaks one of a surface atom's bonds (the etchant: H; the surface: Si(111), with one H on each top Si atom; the site: 1; the bond: to *Si (a back bond); the atom's bonds to the solid: 1; the atom that the radical attacks: the reacting one; the added atom: Si)", "what_changes": "the atom's end groups", "here": "I₃"}], "method": {"slab": "The slab was cut from the bulk crystal, with 3 bilayers and an H-capped back. The lowest bilayer and its H are held. For this record DFT relaxed all but the 27 held atoms of the slab's 75 (Si₅₅H₁₇I₃), in a periodic cell of 11.53 by 11.53 Å at 120° (1.15 nm²) that is 27.5 Å high.", "dft": "Plane-wave PAW DFT, with a cutoff of 510 eV (around which the plane waves fade out), a 2×2 mesh of k-points shifted from Γ by 0.5 and 0.5 of a step, Gaussian smearing of 0.01 eV and a dipole correction. Each gas is one molecule in a box, at the same cutoff. Structures were converged on r²SCAN+rVV10's own forces, to 0.03 eV/Å unless a doubt says otherwise, by our optimiser, in which a learned potential only chooses the next point. Each energy is then a single point with a search for lower electronic states, magnetic ones included. The values in HSE06-D3(BJ), rev-vdW-DF2 and RPBE are such single points on r²SCAN+rVV10's structures, and not those methods' own minima or saddles. RPBE has no dispersion term, so can put a state that dispersion binds, as it does a large adsorbed molecule, far too high.", "search": "Paths were searched with the potential PET-MAD (PET-MAD-S 1.6, learned from r²SCAN without spin), with D3(BJ) added. From 1 choice of reacting atoms it relaxed 80 poses with the bonds half made, tried to climb from 1 of them to saddles, and drove the bonds from 26 other starts, and found 0 paths. The lowest paths, if any, were then tried in DFT. A lower path, or another reaction altogether, may exist. Any barrier between the gas and the path's start wasn't searched for in DFT. Beside those counts, a second search from 21 new starts, with another learned potential, offered DFT one further path. Paths that begin after some other reaction were refused. The lowest product was also sought by a second search, from new starts. Those searches gave DFT a path over a saddle, with its top at +0.04 eV from the reactants apart in r²SCAN+rVV10. In a further try DFT led the etchant to the bond along 5 open lines, which PET-MAD had helped to choose. On a line, one of the etchant's atoms was held near points 0.2 Å apart while the rest relaxed roughly, and was then let go. Saddles were sought freely from the humps of any line that ended as asked. Of 5 starts, 5 gave the step's new bonds with no other change, and none took the etchant to another atom or bond. The path that is given came from that try.", "clusters": "A value “on a cluster” is the slab's in HSE06-D3(BJ), plus the named method's less HSE06-D3(BJ)'s on H10I3Si5, which is cut from each structure around the reacting atoms, with H on its 9 cut bonds. A gas is its own cluster. Those runs are the DFT code's, all-electron and scalar-relativistic, with the functionals in x2c-TZVPPall with added diffuse functions, and with no counterpoise correction. CCSD(T) is on restricted Hartree–Fock orbitals, with a frozen core and frozen natural orbitals, in x2c-TZVPPall, and MP2 adds the step to x2c-QZVPPall with diffuse functions, without extrapolating. Whatever the cluster leaves out, such as most of a molecule's binding by dispersion, stays the hybrid's. As a test of the cut, the change from r²SCAN+rVV10 to HSE06-D3(BJ) in the reaction energy differs by 0.27 eV between cluster and slab, or 31% of that value.", "zero_point_terms": "They are harmonic, from the vibrations of 9 atoms at and around the reacting bonds, with all the others held.", "warnings": "The optimiser's points go through the program's interface for dynamics, which can warn of a trajectory's energy whenever the search jumps to an unrelated structure. A real change of electronic state at a given structure shows against its single point, and is then listed as a doubt."}, "known_errors": ["For five abstractions of H from silanes and germane by H or Br atoms in the gas, whose measured activation energies are 0.03 to 0.22 eV, r²SCAN+rVV10 and HSE06-D3(BJ) gave no barrier, and CCSD(T) on r²SCAN+rVV10's paths was 67% too low, so all missed our mark. The highest step of one atom's removal didn't predict the measured activation energies of eight whole etches of Si and SiO₂, and missed our mark. Three of those, all by halogens or their atoms, had a stage for which no path to a stable product was found, and the other five were off by 0.8 eV on average (about 80%).", "In a random 44 steps with a whole barrier, a harder search from another seed moved that by a mean 0.04 eV (3%), and lowered no highest saddle by over 0.05 eV, but in two it found only a barrier 0.3 or 0.5 eV (5 or 48%) higher. Of eight with a partial or stray path, it lowered one by 1.05 eV (75% of those barriers' mean). Of 11 with no barrier, it gave a saddle in one. ", "Energies are electronic ones, extrapolated to no smearing, with no zero-point, thermal or entropy terms and no spin–orbit coupling. They hold for this slab and coverage, and the slab's size wasn't varied for this case."], "doubts": ["Semilocal DFT spreads an unpaired electron too widely, which usually lowers a radical's barriers, and can remove them."], "reacting_bonds": {"mechanism_searched": "The radical binds to the reacting Si atom, and the bond parts. An attack on the bond's other atom is another step.", "site_and_mechanism": "directly", "bonds_to_form": ["Si72–H76"], "bonds_to_break": ["Si72–Si46"]}, "outcome": "No barrier was found along this path. DFT followed it to the reacted state. It starts 0.08 eV below the reactants apart, with the gas's nearest atom 3.2 Å from one of the surface's. The etchant was led in along one line, and was let go 1.9 Å from the atom at which it was aimed. From any point to a later one the energy rose by no more than 0.02 eV. The gas can also stay whole, as the adsorbed complex, and the barrier from that is unknown. The step's largest rise is from the path's end to the products apart. A free etchant may well be drawn to another atom first.", "values": [{"quantity": "barrier from the path's start to its end", "definition": "No saddle was found, in r²SCAN+rVV10. The other methods didn't test that.", "eV": {"r²SCAN+rVV10": 0.0}}, {"quantity": "largest rise", "definition": "Each method's own largest rise from one state to a later one, between the reactants and the products, among the states that it calculated. In r²SCAN+rVV10 it's from the path's end to the products apart.", "eV": {"r²SCAN+rVV10": 0.41, "CCSD(T) on a cluster": 0.59, "HSE06-D3(BJ)": 0.72, "rev-vdW-DF2": 0.45, "RPBE": 0.0, "ωB97M-V on a cluster": 0.61}, "agreement": "The slab's 3 methods with dispersion span 0.31 eV, or 76% of r²SCAN+rVV10's value.", "zero_point_term_to_add_eV": {"r²SCAN+rVV10": 0.0}}, {"quantity": "adsorption energy", "definition": "The energy of the adsorbed complex less that of the reactants apart. It's negative where the gas binds, before it reacts. Only places near the reacting sites were searched.", "eV": {"r²SCAN+rVV10": -0.09, "CCSD(T) on a cluster": 0.01, "HSE06-D3(BJ)": -0.02, "rev-vdW-DF2": -0.08, "RPBE": 0.07, "ωB97M-V on a cluster": 0.05}, "agreement": "The slab's 3 methods with dispersion agree on the sign, and span 0.07 eV. RPBE, without dispersion, has the opposite sign to r²SCAN+rVV10. ωB97M-V on a cluster has the opposite sign to r²SCAN+rVV10.", "zero_point_term_to_add_eV": {"r²SCAN+rVV10": 0.02}}, {"quantity": "reaction energy", "definition": "The energy of the products apart less that of the reactants apart. It's negative where the step releases energy. The surface after was relaxed from this path's end, and may not be in its lowest form.", "eV": {"r²SCAN+rVV10": -0.89, "CCSD(T) on a cluster": -0.55, "HSE06-D3(BJ)": -0.37, "rev-vdW-DF2": -0.88, "RPBE": -1.79, "ωB97M-V on a cluster": -0.56}, "agreement": "The slab's 3 methods with dispersion agree on the sign, and span 0.52 eV, or 58% of r²SCAN+rVV10's value. RPBE, without dispersion, has the same sign as r²SCAN+rVV10.", "zero_point_term_to_add_eV": {"r²SCAN+rVV10": 0.2}}, {"quantity": "reaction energy before anything leaves", "definition": "The energy of the path's end less that of the reactants apart.", "eV": {"r²SCAN+rVV10": -1.3, "CCSD(T) on a cluster": -1.14, "HSE06-D3(BJ)": -1.09, "rev-vdW-DF2": -1.33, "RPBE": -1.58, "ωB97M-V on a cluster": -1.17}, "agreement": "The slab's 3 methods with dispersion agree on the sign, and span 0.24 eV, or 18% of r²SCAN+rVV10's value. RPBE, without dispersion, has the same sign as r²SCAN+rVV10.", "zero_point_term_to_add_eV": {"r²SCAN+rVV10": 0.2}}, {"quantity": "desorption energy of what leaves", "definition": "The energy of the products apart less that of the path's end. It includes the surface's relaxation afterwards, and no barrier to it was searched for.", "eV": {"r²SCAN+rVV10": 0.41, "CCSD(T) on a cluster": 0.59, "HSE06-D3(BJ)": 0.72, "rev-vdW-DF2": 0.45, "RPBE": -0.2, "ωB97M-V on a cluster": 0.61}, "agreement": "The slab's 3 methods with dispersion agree on the sign, and span 0.31 eV, or 76% of r²SCAN+rVV10's value. RPBE, without dispersion, has the opposite sign to r²SCAN+rVV10.", "zero_point_term_to_add_eV": {"r²SCAN+rVV10": 0.0}}], "notes": ["A separate search over sites and conformers found no product of this equation alone that lies more than 0.05 eV below this path's."], "states": {"about": "All of these are r²SCAN+rVV10's, unless a key names another method. An atom's number is its place in the cell, and a bonded neighbour is any atom within about 1.3 times the sum of the covalent radii, which at a saddle can be a mere contact. Energies count from the surface before the step, with any arriving gas far away. Stiff vibrations are the harmonic ones above 1300 cm⁻¹, of the atoms around the reacting bonds alone. Bader's charges are left out where their basins were doubtful, and on a slab with covalent bonds between like atoms, where their signs can mislead. Löwdin's are on another scale, and are too positive by the electrons that their orbitals miss, as their mean shows. Atoms' moments are Hirshfeld's. A slab's gap and edges are those of the whole thin slab at its k-points, surface states and underside included, so they aren't the material's own. Those points omit Γ, so they can overstate even the slab's gap, and serve only to compare states. Where a molecule has no bound empty level, its LUMO is a state of its box. The dipole is the whole cell's, and is positive where its positive end is on top.", "in_order": [{"state": "the surface before the step", "is": "a minimum", "lengths_Å": {"Si72–Si46": 2.39}, "bonded_neighbours_Å": {"Si46": "Si45 2.37, Si43 2.37, Si37 2.37, Si72 2.39", "Si72": "Si46 2.39, I74 2.46, I73 2.46, I75 2.46"}, "loewdin_charges_e": {"Si46": 0.03, "Si72": 0.4, "mean of all atoms": 0.04}, "gap_eV": {"r²SCAN+rVV10": 1.42, "HSE06-D3(BJ)": 1.85}, "band_edges_from_the_vacuum_eV": {"r²SCAN+rVV10": {"highest_filled": -5.28, "lowest_empty": -3.86}, "HSE06-D3(BJ)": {"highest_filled": -5.54, "lowest_empty": -3.69}}, "dipole_e_Å": -0.15}, {"state": "the arriving gas", "is": "an atom of H", "bonded_neighbours_Å": {"H76": "none"}, "loewdin_charges_e": {"H76": 0.0, "mean of all atoms": 0.0}, "moments_muB": {"molecule": 1.0, "H76": 1.0}}, {"state": "the adsorbed complex", "is": "a minimum off the path, the lowest that was found with the gas whole, which may lie at another site", "energy_eV": -0.09, "lengths_Å": {"H76–I75": 3.15, "H76–I74": 3.16}, "bonded_neighbours_Å": {"I74": "Si72 2.46", "I75": "Si72 2.46", "H76": "none"}, "loewdin_charges_e": {"I74": -0.05, "I75": -0.05, "H76": -0.04, "mean of all atoms": 0.04}, "moments_muB": {"cell": 1.0, "H76": 0.85}, "gap_eV": {"r²SCAN+rVV10": 1.42, "HSE06-D3(BJ)": 1.85}, "dipole_e_Å": -0.19}, {"state": "the path's start", "is": "no minimum, but the outer end of the line along which the etchant was led", "energy_eV": -0.08, "lengths_Å": {"Si72–H76": 4.16, "Si72–Si46": 2.39}}, {"state": "the path's end", "is": "a minimum", "energy_eV": -1.3, "lengths_Å": {"Si72–H76": 1.48, "Si72–Si46": 3.94}, "stiff_vibrations_per_cm": [2222], "bonded_neighbours_Å": {"Si46": "Si45 2.32, Si37 2.32, Si43 2.33", "Si72": "H76 1.48, I73 2.43, I74 2.43, I75 2.44", "H76": "Si72 1.48"}, "loewdin_charges_e": {"Si46": 0.01, "Si72": 0.53, "H76": -0.08, "mean of all atoms": 0.04}, "moments_muB": {"cell": 1.0, "Si46": 0.53}, "gap_eV": {"r²SCAN+rVV10": 1.08, "HSE06-D3(BJ)": 1.41}, "dipole_e_Å": -0.01}, {"state": "the surface after the step", "is": "a minimum", "bonded_neighbours_Å": {"Si46": "Si37 2.33, Si45 2.33, Si43 2.33"}, "loewdin_charges_e": {"Si46": 0.03, "mean of all atoms": 0.04}, "moments_muB": {"cell": 1.0, "Si46": 0.59}, "gap_eV": {"r²SCAN+rVV10": 1.11, "HSE06-D3(BJ)": 1.49}, "band_edges_from_the_vacuum_eV": {"r²SCAN+rVV10": {"highest_filled": -5.05, "lowest_empty": -3.94}, "HSE06-D3(BJ)": {"highest_filled": -5.28, "lowest_empty": -3.78}}, "dipole_e_Å": 0.0}, {"state": "the leaving gas", "is": "a molecule of SiHI₃", "lengths_Å": {"Si72–H76": 1.47}, "stiff_vibrations_per_cm": [2254], "bonded_neighbours_Å": {"Si72": "H76 1.47, I73 2.43, I74 2.43, I75 2.43", "H76": "Si72 1.47"}, "loewdin_charges_e": {"Si72": 0.55, "H76": -0.05, "mean of all atoms": 0.06}, "homo_lumo_gap_eV": {"r²SCAN+rVV10": 4.17, "HSE06-D3(BJ)": 4.78}}]}, "structures": {"about": "Positions in Å of the reacting groups and the atoms that hold them, with the vacuum along +z. The minima and saddles are r²SCAN+rVV10's. The slab is periodic in its plane, so two bonded atoms may be printed a cell apart.", "the path's start": "Si37 5.77 5.55 13.83; Si43 1.92 5.55 13.82; Si45 3.85 2.22 13.83; Si46 3.84 4.44 14.63; Si72 3.84 4.44 17.02; I73 3.84 6.70 18.00; I74 1.88 3.30 17.99; I75 5.80 3.31 18.00; H76 0.49 6.41 18.50", "the path's end": "Si37 5.78 5.55 13.78; Si43 1.92 5.55 13.76; Si45 3.85 2.21 13.78; Si46 3.84 4.44 14.43; Si72 2.82 5.00 18.20; I73 3.08 7.12 19.36; I74 1.13 3.59 19.26; I75 4.95 3.82 18.06; H76 2.38 5.28 16.82"}, "run_times": ["relaxations with the learned potential PET-MAD and D3(BJ) (75 atoms): 32 s on 8 vCPUs (Intel Xeon).", "r²SCAN+rVV10 relaxation, with the learned potential PET-MAD choosing the steps, 8 runs (71 to 76 atoms): 26 to 129 s each on 16 vCPUs (AMD EPYC, Intel Xeon).", "r²SCAN+rVV10 single point, with a search for lower electronic states, 16 runs (71 to 76 atoms): 41 to 383 s each on 16 vCPUs (AMD EPYC, Intel Xeon).", "search for the step's paths with the learned potential PET-MAD and D3(BJ) (76 atoms): 489 s on 16 vCPUs (AMD EPYC).", "starts for a second search with the learned potential PET-MAD and D3(BJ) (76 atoms): 52 s on 8 vCPUs (Intel Xeon).", "searches for saddles and their ends with a learned potential, and not DFT (76 atoms): 95 s on one shared H100.", "single points on a second search's paths with the learned potential PET-MAD and D3(BJ) (76 atoms): 33 s on 4 vCPUs (Intel Xeon).", "r²SCAN+rVV10 relaxation of a molecule in the DFT code, with the learned potential PET-MAD choosing the steps, 4 runs (1 to 5 atoms): 25 to 36 s each on 8 vCPUs (AMD EPYC, Intel Xeon).", "r²SCAN+rVV10 single point of a molecule in the DFT code, with a search for lower electronic states, 4 runs (1 to 5 atoms): 26 to 39 s each on 8 vCPUs (AMD EPYC, Intel Xeon).", "r²SCAN+rVV10 search for saddles and their ends in the DFT code, with the learned potential PET-MAD choosing the steps (76 atoms): 2,277 s on 16 vCPUs (AMD EPYC).", "search for the lowest product with the learned potential PET-MAD and D3(BJ) (76 atoms): 47 s on 16 vCPUs (AMD EPYC).", "first guesses at the step's saddles with the learned potential PET-MAD and D3(BJ) (76 atoms): 79 s on 16 vCPUs (AMD EPYC).", "relaxations with a learned potential, and not DFT (71 atoms): 5 s on one shared H100.", "checks of the proposed structures with the learned potential PET-MAD and D3(BJ) (76 atoms): 30 s on 8 vCPUs (AMD EPYC).", "rev-vdW-DF2 single point of a molecule in the DFT code, with a search for lower electronic states, 2 runs (1 to 5 atoms): 11 to 19 s each on 8 vCPUs (AMD EPYC, Intel Xeon).", "RPBE single point of a molecule in the DFT code, with a search for lower electronic states, 2 runs (1 to 5 atoms): 8 s each on 8 vCPUs (AMD EPYC).", "HSE06-D3(BJ) single point of a molecule in the DFT code, with a search for lower electronic states, 2 runs (1 to 5 atoms): 8 to 20 s each on 8 vCPUs (AMD EPYC).", "rev-vdW-DF2 single point, with a search for lower electronic states (75 atoms): 39 s on 16 vCPUs (AMD EPYC).", "RPBE single point, with a search for lower electronic states (75 atoms): 25 s on 16 vCPUs (AMD EPYC).", "HSE06-D3(BJ) single point, with a search for lower electronic states (75 atoms): 16 s on one H200.", "rev-vdW-DF2 single points on 6 structures in the DFT code, with a search for lower electronic states (76 atoms): 318 s on 16 vCPUs (AMD EPYC).", "RPBE single points on 6 structures in the DFT code, with a search for lower electronic states (76 atoms): 279 s on 16 vCPUs (AMD EPYC).", "HSE06-D3(BJ) single points on 6 structures in the DFT code, with a search for lower electronic states (76 atoms): 75 s on one H200.", "r²SCAN+rVV10 force constants by finite differences in the DFT code, 10 runs (71 to 76 atoms): 261 to 2,416 s each on 16 vCPUs (AMD EPYC, Intel Xeon).", "r²SCAN+rVV10 force constants by finite differences in the DFT code, 2 runs (1 to 5 atoms): 29 to 70 s each on 8 vCPUs (AMD EPYC).", "search for open lines to the bond with the learned potential PET-MAD and D3(BJ) (76 atoms): 206 s on 16 vCPUs (AMD EPYC).", "r²SCAN+rVV10 search for a direct attack in the DFT code, with the learned potential PET-MAD choosing the steps, 5 runs (76 atoms): 495 to 2,034 s each on 16 vCPUs (AMD EPYC, Intel Xeon).", "rev-vdW-DF2 single points on 3 structures in the DFT code, with a search for lower electronic states (76 atoms): 210 s on 16 vCPUs (AMD EPYC).", "RPBE single points on 3 structures in the DFT code, with a search for lower electronic states (76 atoms): 234 s on 16 vCPUs (Intel Xeon).", "HSE06-D3(BJ) single points on 3 structures in the DFT code, with a search for lower electronic states (76 atoms): 770 s on 16 vCPUs (Intel Xeon).", "single points of a molecule or a capped cluster in HSE06-D3(BJ), ωB97M-V, r²SCAN+rVV10, in a triple-zeta basis, in the DFT code, 6 runs (1 to 18 atoms): 4 to 143 s each on 8 vCPUs (AMD EPYC, Intel Xeon).", "CCSD(T) of a molecule or a capped cluster in a triple-zeta basis, with MP2 in a quadruple-zeta one, in the DFT code, 3 runs (17 to 18 atoms): 154 to 409 s each on 32 vCPUs (Intel Xeon).", "CCSD(T) of a molecule or a capped cluster in a triple-zeta basis, with MP2 in a quadruple-zeta one, in the DFT code, 2 runs (1 to 13 atoms): 3 to 267 s each on 8 vCPUs (AMD EPYC, Intel Xeon).", "CCSD(T) of a molecule or a capped cluster in a triple-zeta basis, with MP2 in a quadruple-zeta one, in the DFT code (5 atoms): 122 s on 16 vCPUs (Intel Xeon)."]}